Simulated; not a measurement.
{"formula": "TiPd4Zn3", "space_group": "Pmma", "property": "plasma frequency and Fermi velocity", "method": {"name": "r²SCAN", "program": "The DFT code and BoltzTraP2 26.3.1", "known_error": "In our tests on 28 metals, its plasma frequencies missed the measured ones by 13% in the median and were mostly too high, most of all in the magnets Fe and FeSn, at 1.7 and 2.6 times the measured."}, "notes": ["BoltzTraP2 interpolated the bands from 1074 irreducible k-points. The sums over the Fermi surface are at 300 K, without spin–orbit coupling. The plasma frequency is Drude's, unscreened. All electrons are taken to have one mean free path λ, which isn't calculated. Correlations that make electrons heavier are left out."], "caution": "The crystal's structure or ground state is in some doubt; see the notes after the results.", "structure": {"cell": {"a": 8.903, "b": 5.7, "c": 4.514}, "sites": [["Ti", "2a", 0, 0, 0], ["Pd", "4h", 0, 0.2528, 0.5], ["Pd", "4k", 0.25, 0.2536, 0.0802], ["Zn", "2b", 0, 0.5, 0], ["Zn", "2e", 0.25, 0, 0.5757], ["Zn", "2f", 0.25, 0.5, 0.5787]], "relaxed_in": "r²SCAN", "starting_structure": "a guess, made by putting other elements into a known structure and scaling its cell"}, "values": {"plasma_frequency_eV": 3.42, "rms_fermi_velocity_1e5_m_per_s": 4.23, "resistivity_times_mean_free_path_1e-16_ohm_m2": 19.0, "lowest_plasma_frequency_eV": 2.56, "highest_plasma_frequency_eV": 3.82, "resistivity_times_mean_free_path_along_best_axis_1e-16_ohm_m2": 15.7, "resistivity_times_mean_free_path_along_worst_axis_1e-16_ohm_m2": 30.3}, "ground_state": {"method": "r²SCAN", "program": "dft", "energy_above_hull_meV_per_atom": 20, "magnetic_order": "none"}, "notes_on_the_results": {"notes": ["The plasma frequency is 3.82 eV along a, 3.73 along c and 2.56 along b, with a root mean square of 3.42. On their own k-mesh, these sums have 0.36 states per eV and atom at the Fermi level.", "The resistivity times λ is 15.7 × 10⁻¹⁶ Ω m² along a, 16.3 along c and 30.3 along b, with a harmonic mean of 19.0.", "The remaining notes are on the crystal's structure and ground state.", "Another structure of this formula, one from Alexandria in space group I4/mmm, lies 13 meV per atom below the crystal."]}, "run_times": {"this_property": ["r²SCAN single point with band energies, 8 runs (16 atoms, 180 k-points): from 11 s (bands at 69 k-points) to 54 s (bands at 320 k-points) on 16 vCPUs, summing to 3.3 min.", "BoltzTraP2, band interpolation and Boltzmann transport, 4 runs (16 atoms, 8 bands): from 4 s (69 irreducible k-points) to 11 s (1,074 irreducible k-points) on 4 vCPUs (AMD EPYC), summing to 24 s.", "Together these used 55 vCPU-minutes."]}}